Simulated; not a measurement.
{"formula": "ZnCrF6", "space_group": "R-3", "property": "magnetic ground state among collinear orders", "method": {"name": "r²SCAN+U (U = 1 eV on Cr)", "program": "dft", "known_error": "On oxides and halides with a U in our tests, it told rightly whether a magnet has a net moment or is an antiferromagnet in 158 of 184, missed measured ordered moments by 0.3 μB on average, and gave an order to 10 of 11 that really have none. Its competing phases and elements may have used one too. Put on one zero, their energies agreed within 0.13 meV per atom in nine of ten, but about one magnetic run in fifty ended in another state."}, "notes": ["The moments are spins alone, and a site's is that within a sphere whose radius is about 0.4 of its atom's shortest bond.", "In our tests on five chlorides and bromides, the gap in r²SCAN with a U was up to 1.5 eV too narrow. We have tested no fluoride, whose gap may be several eV too narrow."], "caution": "Some of these results are doubtful; see the notes after them.", "structure": {"cell": {"a": 4.98, "c": 13.337}, "sites": [["Zn", "3a", 0, 0, 0], ["Cr", "3b", 0, 0, 0.5], ["F", "18f", 0.0198, 0.3843, 0.2462]], "relaxed_in": "r²SCAN+U (U = 1 eV on Cr)", "starting_structure": "a calculated one from the Materials Project"}, "values": {"magnetic_order": "ferromagnetic", "kind_of_order_is_decided_in_this_method": true, "net_moment_μB_per_formula_unit": 2.0, "magnetisation_T": 0.24, "site_moments_μB": {"Cr": 1.65}, "list_of_orders": [{"order": "parallel spins", "energy_meV_per_magnetic_atom": 0}, {"order": "spins opposed in 2/3 of the Cr–Cr pairs at 4.98 Å and 1/3 at 5.29 Å", "energy_meV_per_magnetic_atom": 0.8}, {"order": "spins opposed in 2/3 of the Cr–Cr pairs at 4.98 Å and half at 5.29 Å", "energy_meV_per_magnetic_atom": 1.0}, {"order": "spins opposed in 2/3 of the Cr–Cr pairs at 4.98 Å and 2/3 at 5.29 Å", "energy_meV_per_magnetic_atom": 1.3}]}, "ground_state": {"method": "r²SCAN+U", "program": "dft", "energy_above_hull_meV_per_atom": 0}, "notes_on_the_results": {"notes": ["By their coarse meshes of k-points, the list's energies can be several meV off.", "This is the lowest state found from six collinear starts. The list's distances and energies, per Cr, are from rougher runs with fewer k-points, on the structure relaxed from parallel spins. With the full k-points, and relaxed only where that promised a gain, the best other state lies 0.8 meV per Cr higher. The list leaves out further states, from +1.5 up.", "The electrons with a U may settle in several states, and this is the lowest that a search found in this cell."]}}